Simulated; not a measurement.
{"formula": "Sr5ZrTi4O15", "space_group": "P4/mmm", "property": "band gap under pressure", "method": {"name": "r²SCAN, from cells of slightly less and more volume with the shape and atoms relaxed, at 0 K", "program": "dft", "known_error": "In our tests of r²SCAN on nine mostly stiff crystals without moments, the gap's dE/d ln V was on average 1.0 eV from the measured one and its dE/dP 7 meV per GPa, though a soft crystal's error per GPa can be many times that."}, "notes": ["The remaining notes are on the crystal's structure and ground state.", "The gap in r²SCAN is typically 20 to 30% too narrow, by our tests."], "caution": "Some of these results are doubtful; see the notes after them.", "structure": {"cell": {"a": 3.969, "c": 19.724}, "sites": [["Sr", "1a", 0, 0, 0], ["Sr", "2g", 0, 0, 0.1958], ["Sr", "2g", 0, 0, 0.3911], ["Zr", "1d", 0.5, 0.5, 0.5], ["Ti", "2h", 0.5, 0.5, 0.0982], ["Ti", "2h", 0.5, 0.5, 0.2949], ["O", "1c", 0.5, 0.5, 0], ["O", "2e", 0, 0.5, 0.5], ["O", "2h", 0.5, 0.5, 0.1962], ["O", "2h", 0.5, 0.5, 0.3923], ["O", "4i", 0, 0.5, 0.0981], ["O", "4i", 0, 0.5, 0.2947]], "relaxed_in": "r²SCAN", "starting_structure": "a calculated one from the Materials Project"}, "values": {"gap_slope_with_pressure_meV_per_GPa": 13.6, "gap_slope_with_log_volume_eV": -2.47, "least_direct_gap_slope_with_log_volume_eV": null, "hydrostatic_bulk_modulus_GPa": 182}, "ground_state": {"method": "r²SCAN", "program": "dft", "energy_above_hull_meV_per_atom": 29, "band_gap_eV": 2.23, "magnetic_order": "none"}, "notes_on_the_results": {"notes": ["With 2% less and more volume (steps of 0.02 in ln V), and the shape and atoms relaxed, the pressure changes by +3.79 and −3.48 GPa, which is a bulk modulus of 182 GPa. Each 1% of volume changes a by 0.33% and c by 0.33%.", "The r²SCAN gap changes by +47 meV when squeezed and by −52 meV when stretched, so dE/d ln V is −2.47 eV and dE/dP is 13.6 meV per GPa.", "The least direct gap is given no slope, since the cell folds the bands of a smaller one.", "Its elastic constants didn't settle whether the structure is mechanically stable, and these results are for it with its symmetry kept.", "The remaining notes are on the crystal's structure and ground state.", "Another structure of this formula, one from the Materials Project in space group R-3m, lies 14 meV per atom below the crystal."]}, "run_times": {"this_property": ["r²SCAN relaxation in a fixed cell, 5 runs (25 atoms, 128 k-points): from 9 s (2 steps) to 27 s (4 steps) on 16 vCPUs, summing to 77 s.", "r²SCAN single point with band energies, 2 runs (25 atoms, 32 k-points, bands at 25 k-points): 23 s each on 4 vCPUs (Intel Xeon).", "r²SCAN single point with band energies (25 atoms, 32 k-points, bands at 26 k-points): 8 s on 16 vCPUs (Intel Xeon).", "Together these used 26 vCPU-minutes."]}}